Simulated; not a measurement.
{"formula": "Pd8AuTe2", "space_group": "C2/m", "property": "optical response and colour of a metal", "method": {"name": "r²SCAN", "program": "dft", "known_error": "In our tests on 21 metals, its reflectance near 633 nm missed the measured one by 4 percentage points in the median, but by 19 to 28 in copper, TiN and AuAl₂, and in an earlier test by 38 in VN."}, "notes": ["The spectrum is that of independent particles, without local fields or spin–orbit coupling. The free electrons' damping isn't calculated, but taken as 0.1 eV. The transitions between bands are smeared by 0.1 eV, and their lifetimes, which would smooth peaks and dips, are left out.", "A reflectance is a flat surface's at normal incidence, and the colour is that of its mirror reflection in daylight. They and ε are means over polarisations. The film is free-standing and has that mean ε, and the sunlight is AM1.5G. The sphere is far smaller than the wavelength, and a value for a range is a mean over photon energy.", "The lowest plasmon is taken as the first energy at which ε₁ rises through zero with an ε₂ under 2, or under 5 if that zero is sharp."], "values": {"unscreened_plasma_energy_of_free_electrons_eV": 3.86, "least_unscreened_plasma_energy_over_polarisations_eV": 3.36, "polarisation_of_plasmon_and_onset": "in the direction in which the crystal conducts best", "lowest_plasmon_eV": null, "interband_onset_eV": null, "reflectance_percent": {"450 nm": 58, "550 nm": 59, "633 nm": 62, "650 nm": 62}, "permittivity_at_633_nm": {"ε1": -7.4, "ε2": 20}, "interband_ε2": {"0.5 eV": 85, "0.75 eV": 56, "1 eV": 42, "1.25 eV": 34, "1.5 eV": 29, "2 eV": 19, "3 eV": 11, "5 eV": 5.0}, "plasmonic_quality_−ε1/ε2_at_633_nm": 0.36, "colour_CIELAB": {"L*": 81, "a*": 1, "b*": 1, "C*": 2}, "sunlight_absorbed_by_an_opaque_piece_percent": 36, "daylight_through_a_10_nm_film_percent": 24, "width_of_hyperbolic_range_eV": 0.0, "absorption_of_a_small_sphere_in_water_um2_per_um3": {"400 to 700 nm": 17, "700 to 1350 nm": 4.4}, "mean_interband_ε2_from_800_to_2500_nm": 45}, "structure": {"cell": {"a": 15.137, "b": 4.116, "c": 6.325, "beta": 109.47}, "sites": [["Pd", "4i", 0.0859, 0, 0.4607], ["Pd", "4i", 0.1771, 0, 0.9345], ["Pd", "4i", 0.3582, 0, 0.7935], ["Pd", "4i", 0.4631, 0, 0.258], ["Au", "2a", 0, 0, 0], ["Te", "4i", 0.3056, 0, 0.337]], "relaxed_in": "r²SCAN", "starting_structure": "a calculated one from the Alexandria database"}, "ground_state": {"method": "r²SCAN", "program": "dft", "energy_above_hull_meV_per_atom": 9, "magnetic_order": "none"}, "notes_on_the_results": {"notes": ["The free electrons' plasma energy is 3.86 eV (4.1 at 40° from c, 4.1 along b and 3.4 at 20° from a). The plasmon is given for light polarised in the direction in which the crystal conducts best. That polarisation's ε₁ first rises through zero at 5.32 eV, but with an ε₂ of 4.7 that is too damped to count as a plasmon. With such a loss a zero counts only if its width is under a fifth of its energy, and this one's width is more than that energy. That polarisation has no plasmon up to 24 eV.", "For light polarised in the direction in which the crystal conducts best, the ε₂ of the transitions between bands is already over 1 at 0.3 eV, the lowest energy that is looked at, so no onset is given.", "At 633 nm, by axis, ε is −12 + 22i at 37° from c, −7.8 + 20i along b and −1.9 + 19i at 18° from a. Depending on the polarisation, the reflectance runs from 55 to 67%, a contrast of 12 points.", "The absorption of a small sphere of it in water has no strong, clear peak between 0.5 and 5 eV, but rises to 77 μm² per μm³ by 5 eV. The sphere's plasmon needs ε₁ near −3.5 and a small ε₂.", "From 4.85 eV to 5.32 eV, ε₁ is negative for one polarisation and positive for another. But to count as hyperbolic it has to be larger in size than ε₂ in both, and no such range is 0.05 eV wide. Within that stretch it comes nearest at 5.08 eV, where ε is −0.73 + 4.7i along b and 0.46 + 5.4i at 35° from a."]}, "run_times": {"this_property": ["r²SCAN single point with independent-particle optics (11 atoms, 405 k-points, 196 bands, k·p interpolation between the k-points): 91 s on 16 vCPUs (AMD EPYC)."]}}